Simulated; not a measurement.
{"formula": "CmBO3", "space_group": "Pnma", "property": "refractive index and optical absorption", "method": {"name": "r²SCAN by independent particles, moved to HSE06's gap, without excitons, local fields, phonons or spin–orbit coupling", "program": "dft", "known_error": "We have no test on magnets, and in our tests on 54 other crystals with direct gaps over 1.2 eV, it missed the refractive index measured below the gap by 3% on average."}, "notes": ["In a magnet one shift for all transitions is crude, and those within an ion's own shell, which colour many such crystals, are missing. If p, d or f levels of Cm form a band edge, spin–orbit coupling mixes them, which can brighten a weak or forbidden transition, though not one that parity forbids, and can shrink the spread between polarisations. r²SCAN misplaces the f levels of Cm, so the transitions from or to them are unreliable.", "Spin–orbit coupling, which is left out, narrows the band gap by an estimated 0.32 eV, and may move the onsets by as much.", "The onsets share the error of HSE06's gap. We have no test on such magnets, and in our tests on four magnetic dioxides of actinides HSE06 missed the measured gap by 0.3 eV on average.", "Coordinates of k are in the reciprocal axes of the conventional cell.", "The remaining notes are on the crystal's structure and ground state.", "Nearly all the compounds of Cm from which the hull is built are copies of like elements' compounds, so a missing competing phase is likelier than usual.", "The gap in r²SCAN is typically 20 to 30% too narrow, by our tests.", "With spin–orbit coupling a gap in r²SCAN is usually too narrow, so it needn't be nearer the real one than the gap without.", "r²SCAN can choose the wrong magnetic order, or give one to a crystal that really has none."], "caution": "The crystal's structure or ground state is in some doubt; see the notes after the results.", "values": {"refractive_index_at_long_wavelengths": 1.88, "electronic_permittivity": 3.53, "refractive_index_at_589_nm": 1.9, "refractive_index_at_589_nm_by_polarisation": {"along a": 1.86, "along b": 1.92, "along c": 1.92}, "birefringence_at_long_wavelengths": 0.059, "birefringence_at_589_nm": 0.062, "abbe_number": 62, "onset_of_direct_absorption_at_1_per_μm_eV": 6.0, "onset_above_band_gap_eV": 0.26, "onset_of_direct_absorption_at_10_per_μm_eV": 6.79, "direct_absorption_at_589_nm_per_μm": 0, "efficiency_of_an_ideal_solar_cell_0.5_μm_thick_by_direct_absorption_percent": 0.0}, "structure": {"cell": {"a": 5.714, "b": 5.046, "c": 8.06}, "sites": [["Cm", "4c", 0.2422, 0.25, 0.0856], ["B", "4c", 0.0816, 0.25, 0.7373], ["O", "4c", 0.0971, 0.25, 0.5684], ["O", "8d", 0.0865, 0.0157, 0.8237]], "relaxed_in": "r²SCAN", "starting_structure": "a guess, made by putting other elements into another crystal's structure, with its cell estimated from like compounds, by learned potentials and a fit to DFT's volumes"}, "ground_state": {"method": "r²SCAN", "program": "dft", "energy_above_hull_meV_per_atom": 7, "magnetic_order": "antiferromagnetic"}, "notes_on_the_results": {"notes": ["Every transition is moved up by 2.07 eV, which makes the least direct gap 5.83 eV, as in HSE06. The band gap in HSE06 is 5.74 eV, and without phonons nothing is absorbed between the two.", "The transition across r²SCAN's least direct gap, at the zone-boundary point k = (0.5, 0, 0), is weak: its Kane energy 2|p|²/m is 0.03 eV, as a mean over polarisations (0.00 along a, 0.10 along b and 0.00 along c). The first transition at that point whose mean Kane energy is 1 eV or more lies 2.15 eV higher.", "Some polarisation reaches 1 per μm at 5.94 eV, and at 6.13 eV all of them do, a spread of 0.19 eV. By axis, it is first reached at 6.13 eV along a, 5.94 eV along b and 6.08 eV along c.", "Up to 13 eV, the mean ε₂, smoothed by 0.1 eV, has peaks of 1.2 at 7.0 eV, 3.6 at 8.5 eV and 5.5 at 11.1 eV.", "The remaining notes are on the crystal's structure and ground state.", "The crystal lies 7 meV per atom above another structure of this formula, one built by analogy with a form of GdBO₃, in space group C2/c.", "In rougher runs, whose k-points may differ, another magnetic order lies only 1.0 meV per Cm above the one that is given, and has a gap in r²SCAN that is about 0.4 eV wider."]}, "run_times": {"this_property": ["HSE06 single point with band energies (20 atoms, 24 k-points, bands at 5 k-points, spin-polarised): 2.5 min on 16 vCPUs (AMD EPYC).", "r²SCAN single point with independent-particle optics, 2 runs (20 atoms, 180 k-points, spin-polarised): 49 s (1 k-point for the optics, 81 empty bands) and 9.8 min (102 empty bands, k·p interpolation between the k-points) on 16 vCPUs (AMD EPYC).", "Together these used 3.5 vCPU-hours."]}}